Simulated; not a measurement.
{"formula": "Ce5Am2O13", "space_group": "R3m", "property": "band gap", "method": {"name": "HSE06, without phonons or spin–orbit coupling", "program": "dft", "known_error": "In our tests HSE06 left no gap in two magnets that are measured to have one of about 1 eV or more."}, "notes": ["The calculation keeps the crystal's symmetry, so it could miss a gap that needs orbitals or charges to order, or atoms to pair.", "The remaining notes are on the crystal's structure and ground state.", "Nearly all the compounds of Am from which the hull is built are copies of like elements' compounds, so a missing competing phase is likelier than usual.", "r²SCAN leaves the 4f electron of trivalent Ce at the Fermi level, which can make an insulator a metal. A partly filled 4f shell has several states in r²SCAN, and a calculation can end in one that is up to 0.1 eV per atom above the lowest.", "A partly filled 5f shell has several states in r²SCAN, and a calculation can end in one that is up to 0.1 eV per atom above the lowest, with another gap and another ranking of the magnetic orders. In our tests against measurement, r²SCAN bound trivalent americium too weakly, by about 0.8 eV for each Am atom, and tetravalent by 0.4. So it can make americium divalent where it really isn't.", "The ground state's moments on americium are the spins alone, without the orbital moments that spin–orbit coupling brings. In trivalent americium, the usual kind, the orbital moment cancels the spin, so americium may really have no moment.", "r²SCAN can give a metal moments that are too large, or that the real one lacks, and can choose the wrong order."], "caution": "The crystal's structure or ground state is in some doubt; see the notes after the results.", "values": {"band_gap_eV": 0.0}, "structure": {"cell": {"a": 3.846, "c": 66.309}, "sites": [["Ce", "3a", 0, 0, 0], ["Ce", "3a", 0, 0, 0.142], ["Ce", "3a", 0, 0, 0.2861], ["Ce", "3a", 0, 0, 0.428], ["Ce", "3a", 0, 0, 0.714], ["Am", "3a", 0, 0, 0.5723], ["Am", "3a", 0, 0, 0.855], ["O", "3a", 0, 0, 0.035], ["O", "3a", 0, 0, 0.1061], ["O", "3a", 0, 0, 0.1776], ["O", "3a", 0, 0, 0.2457], ["O", "3a", 0, 0, 0.3209], ["O", "3a", 0, 0, 0.3921], ["O", "3a", 0, 0, 0.4631], ["O", "3a", 0, 0, 0.5389], ["O", "3a", 0, 0, 0.6064], ["O", "3a", 0, 0, 0.678], ["O", "3a", 0, 0, 0.7491], ["O", "3a", 0, 0, 0.8201], ["O", "3a", 0, 0, 0.9639]], "relaxed_in": "r²SCAN", "starting_structure": "a guess, made by putting other elements into another crystal's structure, with its cell estimated from like compounds, by learned potentials and a fit to DFT's volumes"}, "ground_state": {"method": "r²SCAN", "program": "dft", "energy_above_hull_meV_per_atom": 13, "band_gap_eV": 0.0, "band_gap_with_spin_orbit_eV": 0.0, "magnetic_order": "antiferromagnetic"}, "notes_on_the_results": {"notes": ["The bands touch, cross or nearly do, so any gap is under 0.05 eV.", "The band edges aren't followed once the gap has closed, so how far the bands overlap or have crossed is unknown.", "The remaining notes are on the crystal's structure and ground state.", "Three compounds that might be among its lowest competing phases, Ce₃AmO₆ (structure by analogy, space group P1, with 40 atoms in its primitive cell), Ce₅Am₃O₁₂ (structure by analogy, space group I2_12_12_1, with 40 atoms in its primitive cell) and Ce₅Am₁₁O₂₄ (structure by analogy, space group P1, with 40 atoms in its primitive cell), went uncalculated, so the energy above the hull may be too low.", "r²SCAN puts the filled 5f levels of americium too high and the empty ones too low, which can close a gap. Such salts are usually insulators, so the real crystal may well have a gap.", "Spin–orbit coupling takes the ground state's density of states at the Fermi level from 0.29 to 0.36 per eV per atom."]}, "run_times": {"this_property": ["HSE06 single point with band energies, with its SCF unconverged, 2 runs (40 atoms, 25 k-points, bands at 6 k-points, spin-polarised): 80 s to 7.9 min each on 32 vCPUs (AMD EPYC).", "HSE06 single point with band energies, 2 runs (40 atoms, 25 k-points, bands at 6 k-points, spin-polarised): 14 to 18 min each on 32 vCPUs (AMD EPYC).", "PBEsol+U single point, 3 runs (40 atoms, 16 k-points, spin-polarised): 82 s to 2.6 min each on 4 vCPUs (AMD EPYC), summing to 5.3 min.", "PBEsol+U search for the lowest filling of the orbitals (40 atoms, 16 k-points, spin-polarised, light settings): 3.8 min on 16 vCPUs (Intel Xeon).", "Together these used 24 vCPU-hours."]}}